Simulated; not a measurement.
{"formula": "HfPd8Sn2", "space_group": "C2/m", "property": "relaxed structure and formation energy", "method": {"name": "r²SCAN", "program": "dft", "known_error": "On alloys and other crystals with few anions or none in our tests, it missed measured formation enthalpies by 0.05 eV per atom and volumes by 1.5% on average. Its competing phases and elements may have used any of our builds. Put on one zero, their energies agreed within 0.13 meV per atom in nine of ten, but about one magnetic run in fifty ended in another state."}, "notes": ["A learned potential took the relaxation's first steps, and DFT finished it. No distortion of lower symmetry was looked for, except any that an order of spins or orbitals brings, so the crystal may be unstable against one.", "The values with spin–orbit coupling rest on a further run, with no atom moved. All the others leave it out.", "The hull is built from a list of measured and predicted phases of these elements, in the same method. Most of those were relaxed by a learned potential and then loosely by DFT, which in a few left the potential's cell as it was.", "In our tests the cohesive energies of 22 transition metals missed by 0.4 eV per atom on average, and a compound carries its elements' errors in proportion.", "The states at the Fermi level are averaged over about 0.1 eV.", "A label such as Pd1 counts that element's sites, in the structure's order.", "The formation energy is relative to hcp Hf, fcc Pd (ferromagnetic in r²SCAN, unlike the real metal; the moments lower that metal by about 10 meV per Pd atom) and grey Sn.", "Our list of phases has no other structure of this formula, so none was compared.", "r²SCAN puts grey tin, the reference for Sn, about 0.1 eV per atom too far below white tin, the metal (against the real difference in Mehl et al., arXiv:2010.07168). So a metal's formation energy can be about 0.1 eV too high for each Sn atom, as our fit to measured intermetallics also finds, with a wide scatter. That changes its energy above the hull only where elemental Sn is a competing phase."], "values": {"formation_energy_eV_per_atom": -0.577, "energy_above_hull_meV_per_atom": 76, "cohesive_energy_eV_per_atom": 4.73, "band_gap_eV": 0.0, "states_at_fermi_level_per_eV_per_atom": 0.45, "unenhanced_sommerfeld_coefficient_mJ_per_K2_per_mol_of_atoms": 1.07, "density_g_per_cm3": 11.69, "volume_Å3_per_atom": 16.37, "magnetic_order": "none", "formation_energy_with_spin_orbit_eV_per_atom": -0.572, "band_gap_with_spin_orbit_eV": 0.0, "states_at_fermi_level_with_spin_orbit_per_eV_per_atom": 0.45, "dimensions_of_bonding": 3, "is_polar": false, "nearest_neighbours_Å": {"Pd–Sn": 2.64, "Hf–Pd": 2.76, "Pd–Pd": 2.76}, "neighbours": {"Hf": "12 Pd at 2.76 to 2.90 Å [cuboctahedron]", "Pd1": "3 Sn (2 at 2.68 and 1 at 3.17 Å), 8 Pd at 2.76 to 3.08 Å and 1 Hf at 2.78 Å", "Pd2": "3 Sn (1 at 2.64 and 2 at 2.80 Å), 1 Hf at 2.76 Å and 8 Pd at 2.83 to 2.97 Å [cuboctahedron]", "Pd3": "7 Pd at 2.79 to 2.97 Å, 3 Sn (1 at 2.81 and 2 at 2.84 Å) and 2 Hf at 2.90 Å [cuboctahedron]", "Pd4": "1 Sn at 2.70 Å, 9 Pd at 2.76 to 3.08 Å and 2 Hf at 2.83 Å [cuboctahedron]", "Sn": "10 Pd at 2.64 to 3.17 Å"}, "shortest_distances_of_other_pairs_Å": {"Sn–Sn": 3.44}, "lowest_mixture_of_other_formulas": [{"formula": "HfPd6Sn", "space_group": "P4/mmm", "share_of_atoms": 0.727, "formation_energy_eV_per_atom": -0.699, "structure_is_from": "Alexandria"}, {"formula": "Pd2Sn", "space_group": "Pnma", "share_of_atoms": 0.273, "formation_energy_eV_per_atom": -0.528, "structure_is_from": "the Materials Project"}], "energy_above_that_mixture_meV_per_atom": 76}, "structure": {"cell": {"a": 14.455, "b": 4.082, "c": 6.515, "beta": 110.49}, "sites": [["Hf", "2a", 0, 0, 0], ["Pd", "4i", 0.0953, 0, 0.4511], ["Pd", "4i", 0.1754, 0, 0.9216], ["Pd", "4i", 0.3546, 0, 0.7973], ["Pd", "4i", 0.464, 0, 0.2641], ["Sn", "4i", 0.2914, 0, 0.3376]], "relaxed_in": "r²SCAN", "before_relaxation": {"source": "a calculated one from the Alexandria database", "space_group": "C2/m", "cell": {"a": 14.594, "b": 4.109, "c": 6.548, "beta": 109.91}, "sites": [["Hf", "2a", 0, 0, 0], ["Pd", "4i", 0.0941, 0, 0.4511], ["Pd", "4i", 0.1757, 0, 0.9219], ["Pd", "4i", 0.3559, 0, 0.8002], ["Pd", "4i", 0.4633, 0, 0.2644], ["Sn", "4i", 0.2904, 0, 0.3388]]}}, "notes_on_the_results": {"notes": ["No lower state came from starting with parallel spins."]}, "run_times": {"relaxation_and_ground_state": ["The learned potential PET-MAD, first guess at the structure, which DFT may not use (11 atoms): 13 s on 4 vCPUs (AMD EPYC).", "r²SCAN single point, 2 runs (11 atoms): 31 s (200 k-points, light settings) and 34 s (60 k-points, spin-polarised) on 4 vCPUs (Intel Xeon).", "r²SCAN single point, 3 runs (11 atoms): from 16 s (512 k-points) to 21 s (200 k-points, spin-polarised, light settings) on 16 vCPUs (Intel Xeon), summing to 55 s.", "r²SCAN relaxation (11 atoms, 243 k-points, 7 steps): 32 s on 16 vCPUs (Intel Xeon).", "r²SCAN single point with band energies (11 atoms, 270 k-points, bands at 366 k-points): 27 s on 16 vCPUs (Intel Xeon).", "r²SCAN single point with density of states (11 atoms, 135 k-points, 1,080-point k-mesh for the density of states): 19 s on 16 vCPUs (Intel Xeon).", "r²SCAN+SOC single point with density of states (11 atoms, 135 k-points, 1,080-point k-mesh for the density of states): 1.9 min on 16 vCPUs (Intel Xeon).", "Together these used 71 vCPU-minutes."]}}